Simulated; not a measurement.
{"formula": "CeFe(PO4)2", "space_group": "P-3", "property": "Bader charges", "method": {"name": "r²SCAN+U (U = 1 eV on Ce and 2.5 eV on Fe), with Bader's analysis of the density", "program": "our DFT code", "known_error": "In our tests on over 100 crystals, our DFT code's and VASP's mean charges of an element differed by 0.01 e in the median, and by about 0.3 e at most, in perchlorates, where our DFT code's match a calculation with all the electrons."}, "notes": ["A Bader charge is not an oxidation state: in a salt it's usually smaller, and in an alloy it also counts how the atoms share the space.", "Our own script averages the atoms' charges, and gives any maximum of the density on a bond between two like atoms of a non-metal or metalloid to those atoms.", "The remaining notes are on the crystal's structure and ground state.", "An order of f orbitals can distort a crystal far more here than it really does.", "In our tests on oxides, the gap in r²SCAN with a U missed measured ones by 0.5 eV on average, and was about as often too wide as too narrow.", "r²SCAN+U can choose the wrong magnetic order, or give one to a crystal that really has none."], "structure": {"cell": {"a": 4.97, "c": 6.841}, "sites": [["Ce", "1a", 0, 0, 0], ["Fe", "1b", 0, 0, 0.5], ["P", "2d", "1/3", "2/3", 0.2417], ["O", "2d", "1/3", "2/3", 0.0181], ["O", "6g", 0.0928, 0.3388, 0.3103]], "relaxed_in": "r²SCAN+U (U = 1 eV on Ce and 2.5 eV on Fe)", "starting_structure": "a calculated one from the Alexandria database"}, "values": {"mean_charges_e": {"Ce": 2.29, "Fe": 2.08, "P": 3.89, "O": -1.52}, "mean_basin_volumes_Å3": {"Ce": 17.6, "Fe": 7.4, "P": 2.7, "O": 14.5}}, "ground_state": {"method": "r²SCAN+U", "program": "our DFT code", "energy_above_hull_meV_per_atom": 42, "magnetic_order": "antiferromagnetic"}, "notes_on_the_results": {"notes": ["The remaining notes are on the crystal's structure and ground state.", "The crystal's relaxation began in space group P-3m1 with 12 atoms in the primitive cell, and didn't keep that symmetry."]}, "run_times": {"this_property": ["Our DFT code, r²SCAN+U single point with Bader charges (24 atoms, 144 k-points, spin-polarised): 76 s on 16 vCPUs (Intel Xeon)."]}}